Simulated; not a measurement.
{"formula": "RbBe2MnCl8", "space_group": "P-1", "property": "relaxed structure and formation energy", "method": {"name": "r²SCAN+U+rVV10 (U = 1.7 eV on Mn)", "program": "dft", "known_error": "On oxides and halides with a U in our tests, it missed measured formation enthalpies by 0.03 eV per atom and volumes by 2% on average. Its competing phases and elements may have used any of our builds. Put on one zero, their energies agreed within 0.13 meV per atom in nine of ten, but about one magnetic run in fifty ended in another state."}, "notes": ["A learned potential took the relaxation's first steps, and DFT finished it. No distortion of lower symmetry was looked for, except any that an order of spins or orbitals brings, so the crystal may be unstable against one.", "The hull is built from a list of measured and predicted phases of these elements, in the same method. Most of those were relaxed by a learned potential and then loosely by DFT, which in a few left the potential's cell as it was.", "The energies of the metals with a U, and of O₂, F₂ and Cl₂, each have a shift that is fitted to measured formation enthalpies.", "A label such as Cl1 counts that element's sites, in the structure's order.", "The formation energy is relative to bcc Rb, hcp Be, Mn's fitted energy and Cl₂'s fitted energy.", "Our list of phases has no other structure of this formula, so none was compared.", "In our tests on five chlorides and bromides, the gap in r²SCAN with a U was up to 1.5 eV too narrow.", "r²SCAN+U+rVV10 can choose the wrong magnetic order, or give one to a crystal that really has none."], "caution": "Some of these results are doubtful; see the notes after them.", "values": {"formation_energy_eV_per_atom": -1.592, "energy_above_hull_meV_per_atom": 56, "band_gap_eV": 0.25, "gap_is_direct": false, "least_direct_gap_eV": 0.4, "density_g_per_cm3": 2.73, "volume_Å3_per_atom": 22.44, "magnetic_order": "ferromagnetic", "kind_of_order_is_decided_in_this_method": false, "net_moment_μB_per_formula_unit": 4.0, "dimensions_of_bonding": 3, "is_polar": false, "nearest_neighbours_Å": {"Be–Cl": 1.95, "Mn–Cl": 2.34, "Rb–Cl": 3.39}, "neighbours": {"Rb": "12 Cl at 3.39 to 3.72 Å [RbCl₁₂ cuboctahedron]", "Be": "4 Cl at 1.95 to 2.11 Å [BeCl₄ tetrahedron, angles 105 to 113°]", "Mn": "6 Cl (2 at 2.34, 2 at 2.35 and 2 at 2.58 Å) [MnCl₆ octahedron, uneven bonds]", "Cl1, Cl2 and Cl4": "1 Be at 1.99 to 2.11 Å, 1 Mn at 2.34 to 2.58 Å and 1 Rb at 3.48 to 3.72 Å", "Cl3": "1 Be at 1.95 Å and 3 Rb (1 at 3.39, 1 at 3.47 and 1 at 3.50 Å)"}, "shortest_distances_of_other_pairs_Å": {"Be–Mn": 3.94, "Rb–Be": 3.95}, "lowest_mixture_of_other_formulas": [{"formula": "BeCl2", "space_group": "I4_1/acd", "share_of_atoms": 0.5, "formation_energy_eV_per_atom": -1.633, "structure_is_from": "the Materials Project"}, {"formula": "Rb2MnCl6", "space_group": "Fm-3m", "share_of_atoms": 0.375, "formation_energy_eV_per_atom": -1.671, "structure_is_from": "the Materials Project"}, {"formula": "MnCl2", "space_group": "R-3m", "share_of_atoms": 0.125, "formation_energy_eV_per_atom": -1.635, "structure_is_from": "the Materials Project"}], "energy_above_that_mixture_meV_per_atom": 56}, "structure": {"cell": {"a": 5.896, "b": 5.905, "c": 9.326, "alpha": 74.77, "beta": 72.48, "gamma": 61.49}, "sites": [["Rb", "1a", 0, 0, 0], ["Be", "2i", 0.23, 0.2396, 0.2639], ["Mn", "1h", 0.5, 0.5, 0.5], ["Cl", "2i", 0.1251, 0.4543, 0.6583], ["Cl", "2i", 0.2167, 0.8959, 0.3305], ["Cl", "2i", 0.3129, 0.3254, 0.0439], ["Cl", "2i", 0.4645, 0.7697, 0.6582]], "relaxed_in": "r²SCAN+U+rVV10 (U = 1.7 eV on Mn)", "before_relaxation": {"source": "a calculated one from the Alexandria database", "space_group": "R-3", "cell": {"a": 5.973, "c": 29.626}, "sites": [["Rb", "3a", 0, 0, 0], ["Be", "6c", 0, 0, 0.2367], ["Mn", "3b", 0, 0, 0.5], ["Cl", "6c", 0, 0, 0.3032], ["Cl", "18f", 0.0015, 0.3481, 0.1185]]}}, "notes_on_the_results": {"notes": ["The crystal's relaxation moved far from the starting structure.", "The crystal's relaxation began in space group R-3 with 12 atoms in the primitive cell, and didn't keep that symmetry.", "Through its 4 Cl, Be shares corners with 3 Mn. Through its 6 Cl, Mn shares corners with 6 Be. That count leaves out Rb.", "The magnetic order is undecided, since the lowest states are too close to rank with confidence.", "The starting structure's symmetry leaves electrons in a partly filled degenerate level, so strains that split it were tried too, and led to this state.", "Occupations of the d shells' natural orbitals, out of 1 for each spin, with U = 1.7 eV on Mn: Mn, majority 1.00 × 3, 0.99, 0.67 and minority 0.21, 0.13, 0.06, 0.04 × 2.", "The electrons with a U may settle in several states, and this is the lowest that a search found in this cell.", "The band gap is indirect, from a point near k = (0.6, 0.32, 0.03) to a point near k = (0.11, 0.4, −0.1). Both edges of the gap belong to the majority spin. The least direct gap within one spin lies at a point near k = (0.21, 0.53, −0.11). Here k is in the reciprocal axes of the conventional cell."]}, "run_times": {"relaxation_and_ground_state": ["The learned potential PET-OMat, first guess at the structure, which DFT may not use (12 atoms): 7 s on 4 vCPUs (Intel Xeon).", "r²SCAN+U+rVV10 single point, 10 runs (12 atoms, spin-polarised): from 11 s (49 k-points, light settings) to 35 s (32 k-points) on 4 vCPUs (Intel Xeon), summing to 3.6 min.", "r²SCAN+U+rVV10 single point, 48 runs (spin-polarised): from 5 s (12 atoms, 98 k-points, light settings) to 49 s (48 atoms, 42 k-points) on 16 vCPUs (Intel Xeon), summing to 13 min.", "r²SCAN+U+rVV10 search for the lowest filling of the orbitals, 3 runs (12 atoms, spin-polarised, light settings): from 22 s (12 k-points) to 1.7 min (16 k-points) on 4 vCPUs (Intel Xeon), summing to 2.5 min.", "r²SCAN+U+rVV10 relaxation, 5 runs (spin-polarised): from 17 s (12 atoms, 196 k-points, 2 steps) to 70 s (12 atoms, 168 k-points, 13 steps) on 16 vCPUs (Intel Xeon), summing to 2.6 min.", "r²SCAN+U+rVV10 single point (24 atoms, 64 k-points, spin-polarised, light settings): 79 s on 16 vCPUs (Intel Xeon).", "r²SCAN+U+rVV10 single point with band energies, 3 runs (12 atoms, 168 k-points, spin-polarised): from 22 s (bands at 30 k-points) to 50 s (bands at 278 k-points) on 16 vCPUs (Intel Xeon), summing to 96 s.", "Together these used 5.3 vCPU-hours."]}}